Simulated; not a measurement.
{"formula": "Ni2ZrGa", "space_group": "P6_3/mmc", "property": "electric field gradients and quadrupole couplings", "method": {"name": "r²SCAN", "program": "our DFT code", "known_error": "In our tests on 74 crystals, 83 quadrupole couplings of various elements lay typically 10% from the measured ones, and within 25% four times in five, though small ones can be far off."}, "notes": ["The gradients are for atoms at rest. Vzz is the tensor's principal value of largest size. A coupling is the size of eQVzz/h, for the isotope's tabulated quadrupole moment Q (Stone, IAEA, INDC(NDS)-0833, 2021).", "The gradient at Ni is less sure than the known error says. In our repeats of gradients over 0.3 × 10²¹ V/m² that passed our other checks, our DFT code's and VASP's sizes differed by over a quarter at 17 of 48 sites of Ni and 12 of 44 of Ir, against 4% of all others."], "caution": "Some of these results are doubtful; see the notes after them.", "values": {"sites": {"Ni": {"Vzz_1e21_V_per_m2": -2.79, "asymmetry": 0.0, "isotope": "61Ni", "quadrupole_coupling_size_MHz": 10.9, "highest_NQR_line_MHz": 5.47}, "Zr": {"Vzz_1e21_V_per_m2": -5.47, "asymmetry": 0.0, "isotope": "91Zr", "quadrupole_coupling_size_MHz": 23.3, "highest_NQR_line_MHz": 6.99}, "Ga": {"Vzz_1e21_V_per_m2": 10.9, "asymmetry": 0.0, "Vzz_axis": "along c", "isotope": "69Ga", "quadrupole_coupling_size_MHz": 45.0, "highest_NQR_line_MHz": 22.5}}}, "structure": {"cell": {"a": 4.061, "c": 8.049}, "sites": [["Ni", "4f", "1/3", "2/3", 0.584], ["Zr", "2c", "1/3", "2/3", 0.25], ["Ga", "2a", 0, 0, 0]], "relaxed_in": "r²SCAN", "starting_structure": "a calculated one from the Open Quantum Materials Database"}, "ground_state": {"method": "r²SCAN", "program": "our DFT code", "energy_above_hull_meV_per_atom": 0, "magnetic_order": "none"}, "notes_on_the_results": {"notes": ["By Löwdin's projections, Ga's p orbital along the axis of Vzz holds 0.81 electrons, and the two across it 0.98 each on average. These counts move charge from anions to cations, so they compare only between sites with like neighbours, and to about 0.03 electron. In our tests an imbalance of under 0.2 electron followed the gradient poorly.", "At Ni and Zr, a coarser mesh of k-points may change the gradient by up to a quarter, or by 0.04 × 10²¹ V/m² where it is small."]}, "run_times": {"this_property": ["Our DFT code, r²SCAN single point with electric field gradients (8 atoms, 4,000 k-points): 15 s on 16 vCPUs (AMD EPYC).", "Our DFT code, r²SCAN single point with electric field gradients (8 atoms, 2,048 k-points): 34 s on 4 vCPUs (AMD EPYC).", "Our DFT code, r²SCAN single point (8 atoms, 864 k-points): 24 s on 4 vCPUs (AMD EPYC).", "Together these used 7.9 vCPU-minutes."]}}